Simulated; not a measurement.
{"formula": "Sc3Zr4Ti", "space_group": "Pmm2", "property": "Bader charges", "method": {"name": "r²SCAN, with Bader's analysis of the density", "program": "our DFT code", "known_error": "In our tests on over 100 crystals, our DFT code's and VASP's mean charges of an element differed by 0.01 e in the median, and by about 0.3 e at most, in perchlorates, where our DFT code's match a calculation with all the electrons."}, "notes": ["Sites are numbered by element in the order of the structure's list, and are given only where an element's atoms differ by 0.05 e or more.", "A Bader charge is not an oxidation state: in a salt it's usually smaller, and in an alloy it also counts how the atoms share the space.", "Our own script averages the atoms' charges, and gives any maximum of the density on a bond between two like atoms of a non-metal or metalloid to those atoms.", "Electrons between the atoms, as in an electride, count as an atom's unless the density has a maximum there."], "caution": "The crystal's structure or ground state is in some doubt; see the notes after the results.", "values": {"mean_charges_e": {"Sc": 0.91, "Zr": -0.46, "Ti": -0.9}, "charges_of_unlike_sites_e": {"Sc1": 0.9, "Sc2": 0.89, "Sc3": 0.95, "Zr1": 0.08, "Zr2": -0.28, "Zr3": -1.15, "Zr4": -0.49}, "mean_basin_volumes_Å3": {"Sc": 15.2, "Zr": 27.9, "Ti": 24.9}}, "structure": {"cell": {"a": 3.17, "b": 4.916, "c": 11.693}, "sites": [["Sc", "1a", 0, 0, 0], ["Sc", "1b", 0, 0.5, 0.1333], ["Sc", "1c", 0.5, 0, 0.5079], ["Zr", "1a", 0, 0, 0.7405], ["Zr", "1b", 0, 0.5, 0.3989], ["Zr", "1c", 0.5, 0, 0.2463], ["Zr", "1d", 0.5, 0.5, 0.879], ["Ti", "1d", 0.5, 0.5, 0.6322]], "relaxed_in": "r²SCAN", "starting_structure": "a calculated one from the Alexandria database"}, "ground_state": {"method": "r²SCAN", "program": "our DFT code", "energy_above_hull_meV_per_atom": 70, "magnetic_order": "antiferromagnetic", "kind_of_order_is_decided_in_this_method": false}, "notes_on_the_results": {"notes": ["The remaining notes are on the crystal's structure and ground state.", "The magnetic order is undecided, since the lowest states are too close to rank with confidence. DFT often gives a metal weak moments that the real one lacks, so this one's may not be real."]}, "run_times": {"this_property": ["Our DFT code, r²SCAN single point with Bader charges (16 atoms, 280 k-points, spin-polarised): 2.5 min on 16 vCPUs (AMD EPYC)."]}}